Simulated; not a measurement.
{"formula": "Cu2CdTe3O8Cl2", "space_group": "P2/c", "property": "refractive index and optical absorption", "method": {"name": "r²SCAN+rVV10 by independent particles, moved to HSE06's gap, without excitons, local fields, phonons or spin–orbit coupling", "program": "dft", "known_error": "We have no test on magnets, and in our tests on 54 other crystals with direct gaps over 1.2 eV, it missed the refractive index measured below the gap by 3% on average."}, "notes": ["The onsets share the error of HSE06's gap. In our tests on nine magnetic oxides of copper, HSE06's gap was always wider than the measured one, by 1.4 eV on average.", "The remaining notes are on the crystal's structure and ground state.", "r²SCAN binds monovalent Cu in oxides too weakly against divalent Cu and the metal, by about 0.1 eV for each Cu atom in our test against measurement. So it makes Cu₂O unstable against CuO and Cu, though the real one is stable. r²SCAN binds monovalent Cu in halides too weakly against divalent Cu and the metal, by 0.3 to 0.5 eV for each Cu atom in our tests against measurement. So it makes the real CuCl, CuBr and CuI unstable, and halides with less Cu too stable.", "Without a U, the gap in r²SCAN+rVV10 of a compound with moments on an open d shell can be several times too narrow.", "r²SCAN+rVV10 can choose the wrong magnetic order, or give one to a crystal that really has none."], "caution": "Some of these results are doubtful; see the notes after them.", "values": {"refractive_index_at_long_wavelengths": 1.98, "electronic_permittivity": 3.9, "refractive_index_at_589_nm": 2.02, "refractive_index_at_589_nm_by_polarisation": {"along b": 1.96, "at 12° from c": 2.02, "at 23° from a": 2.1}, "birefringence_at_long_wavelengths": 0.121, "birefringence_at_589_nm": 0.14, "abbe_number": 28, "onset_of_direct_absorption_at_1_per_μm_eV": 3.9, "onset_above_band_gap_eV": 0.02, "onset_of_direct_absorption_at_10_per_μm_eV": 4.02, "direct_absorption_at_589_nm_per_μm": 0, "efficiency_of_an_ideal_solar_cell_0.5_μm_thick_by_direct_absorption_percent": 0.1}, "structure": {"cell": {"a": 8.503, "b": 7.907, "c": 7.932, "beta": 100.19}, "sites": [["Cu", "4g", 0.3563, 0.0973, 0.4134], ["Cd", "2e", 0, 0.8342, 0.25], ["Te", "2e", 0, 0.2524, 0.25], ["Te", "4g", 0.3379, 0.3308, 0.0679], ["Cl", "4g", 0.2568, 0.2985, 0.6847], ["O", "4g", 0.118, 0.2605, 0.0301], ["O", "4g", 0.1308, 0.0774, 0.3566], ["O", "4g", 0.3527, 0.319, 0.3097], ["O", "4g", 0.4121, 0.1058, 0.0488]], "relaxed_in": "r²SCAN+rVV10", "starting_structure": "a calculated one from the Materials Cloud three-dimensional crystals database, as copied in the data set Massive Atomic Diversity"}, "ground_state": {"method": "r²SCAN+rVV10", "program": "dft", "energy_above_hull_meV_per_atom": 7, "magnetic_order": "antiferromagnetic"}, "notes_on_the_results": {"notes": ["Every transition is moved up by 2.18 eV, which makes the least direct gap 3.89 eV, as in HSE06. That is also its band gap.", "The transition across r²SCAN+rVV10's least direct gap, at Γ, is forbidden or nearly so: its Kane energy 2|p|²/m is under 0.01 eV. The first transition at that point whose mean Kane energy is 1 eV or more lies 2.89 eV higher.", "Some polarisation reaches 1 per μm at 3.89 eV, and at 4.02 eV all of them do, a spread of 0.13 eV. The first polarisation lies along b and the last at 25° from c, 90° apart.", "Up to 11 eV, the mean ε₂, smoothed by 0.1 eV, has peaks of 1.5 at 4.1 eV and 5.5 at 7.6 eV.", "The shift exceeds the gap that it corrects, so the strength of the absorption near the edge is uncertain. Where that absorption is strong, the index is uncertain too, even at long wavelengths. In a magnet one shift for all transitions is crude, and those within an ion's own shell, which colour many such crystals, are missing. Local fields would lower the index and the absorption most for light polarised perpendicular to its layers. In our tests on four layered semiconductors, that index less the one within the layers was 0.2 to 0.6 too high, so a large birefringence may be half the real one, and a small one many times too small or of the wrong sign. If p, d or f levels of Te form a band edge, spin–orbit coupling mixes them, which can brighten a weak or forbidden transition, though not one that parity forbids, and can shrink the spread between polarisations."]}, "run_times": {"this_property": ["HSE06 single point with band energies (32 atoms, 16 k-points, bands at 4 k-points, spin-polarised): 71 s on 32 vCPUs (AMD EPYC).", "r²SCAN+rVV10 single point with independent-particle optics (32 atoms, 80 k-points, 275 bands, k·p interpolation between the k-points, spin-polarised): 3.3 min on 16 vCPUs (AMD EPYC).", "r²SCAN+rVV10 single point with independent-particle optics (32 atoms, 80 k-points, 1 k-point for the optics, 48 empty bands, spin-polarised): 3.0 min on 16 vCPUs (AMD EPYC).", "Together these used 2.3 vCPU-hours."]}}